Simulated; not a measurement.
{"formula": "NbCrSi4", "space_group": "C2/m", "property": "Bader charges", "method": {"name": "r²SCAN, with Bader's analysis of the density", "program": "our DFT code", "known_error": "In our tests on over 100 crystals, our DFT code's and VASP's mean charges of an element differed by 0.01 e in the median, and by about 0.3 e at most, in perchlorates, where our DFT code's match a calculation with all the electrons."}, "notes": ["Sites are numbered by element in the order of the structure's list, and are given only where an element's atoms differ by 0.05 e or more.", "A Bader charge is not an oxidation state: in a salt it's usually smaller, and in an alloy it also counts how the atoms share the space.", "Our own script averages the atoms' charges, and gives any maximum of the density on a bond between two like atoms of a non-metal or metalloid to those atoms.", "Electrons between the atoms, as in an electride, count as an atom's unless the density has a maximum there.", "The remaining notes are on the crystal's structure and ground state.", "r²SCAN puts the magnetic metals Cr, Fe and Co too low in energy beside many of their compounds, so one that has been made can seem unstable, most of all where that element is among its competing phases."], "values": {"mean_charges_e": {"Nb": 0.85, "Cr": 0.43, "Si": -0.32}, "charges_of_unlike_sites_e": {"Si1": -0.29, "Si2": -0.35}, "mean_basin_volumes_Å3": {"Nb": 13.2, "Cr": 10.5, "Si": 13.8}}, "structure": {"cell": {"a": 8.457, "b": 3.145, "c": 6.406, "beta": 111.85}, "sites": [["Nb", "2a", 0, 0, 0], ["Cr", "2c", 0, 0, 0.5], ["Si", "4i", 0.336, 0, 0.655], ["Si", "4i", 0.3372, 0, 0.1869]], "relaxed_in": "r²SCAN", "starting_structure": "a calculated one from the Alexandria database"}, "ground_state": {"method": "r²SCAN", "program": "our DFT code", "energy_above_hull_meV_per_atom": 113, "magnetic_order": "none"}, "run_times": {"this_property": ["Our DFT code, r²SCAN single point with Bader charges (6 atoms, 1,152 k-points): 40 s on 4 vCPUs (Intel Xeon)."]}}